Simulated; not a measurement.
{"series": "SiHSiH*, on the clean faces of conductors", "what_changes": "the face", "about": "These values are gathered from the members' own records, and the series may have further members that aren't given here. A pair of members is compared in the methods that have both. The methods disagree on it if two put it in opposite orders, each by more than any stated margin, and it's otherwise too close to tell if one is within that margin. Signs are counted likewise. A percentage is null where the mean size is within the margin. Agreement between methods doesn't show that they're right.", "quantities": [{"quantity": "the energy of 2 SiH4(g) → SiHSiH* + 3 H2(g), in eV", "methods_and_checks": ["Plane-wave PAW DFT. rev-vdW-DF2 made the structures and vibrations, from starts that learned potentials proposed, and r²SCAN+rVV10, optB88-vdW and RPBE are single points on those structures. optB88-vdW is close kin to rev-vdW-DF2, so their agreement shows little, and RPBE has no dispersion, so it binds large fragments too weakly. A star marks what is adsorbed. Each fragment is alone in its cell on a clean face, where a film that grows is crowded and rough. Energies are electronic, with no zero-point energy unless they say so. Against 9 binding energies of H, O and small molecules on Ru, Rh and Ir, derived from measurements, the mean absolute error was 0.33 eV (29% of the mean size) in rev-vdW-DF2, 0.49 (43%) in r²SCAN+rVV10, 0.33 (29%) in optB88-vdW and 0.29 (25%) in RPBE. In rev-vdW-DF2, all of them were too strong. RPBE's error is mostly that of NH₃ and two alkanes, which it binds too weakly or not at all. In rev-vdW-DF2, 7 differences between them of over 0.2 eV (0.61 on average) were 25% off, and 100% had the right sign. So rev-vdW-DF2 missed our pass mark (0.2 eV and 25%, with differences under 50% off and 85% right in sign). Trends between faces are barely tested. No measured case had a halogen, a precursor or a large ligand, or was on Mo or a compound."], "members": [{"member": "Ir(100)", "note": "In DFT 2 of its 4 starts didn't stay whole, and the lowest of those became 2 SiH*, so this minimum may be a high and short-lived one, whose energy is no guide to how strongly the face binds it.", "rev-vdW-DF2": -3.51, "r²SCAN+rVV10": -3.82, "optB88-vdW": -3.31, "RPBE": -2.74}, {"member": "Mo(321)", "rev-vdW-DF2": -3.52, "r²SCAN+rVV10": -3.82, "optB88-vdW": -3.14, "RPBE": -2.82}, {"member": "Rh(100)", "rev-vdW-DF2": -5.07, "r²SCAN+rVV10": -5.55, "optB88-vdW": -4.75, "RPBE": -4.19}, {"member": "Rh(111)", "note": "In DFT 2 of its 4 starts didn't stay whole, and the lowest of those became Si2* + 2 H*, so this minimum may be a high and short-lived one, whose energy is no guide to how strongly the face binds it.", "rev-vdW-DF2": -3.16, "r²SCAN+rVV10": -3.51, "optB88-vdW": -2.9, "RPBE": -2.35}, {"member": "Ru(10-11)", "rev-vdW-DF2": -4.75, "r²SCAN+rVV10": -5.16, "optB88-vdW": -4.4, "RPBE": -3.91}, {"member": "Ru(10-15)", "rev-vdW-DF2": -4.89, "r²SCAN+rVV10": -5.32, "optB88-vdW": -4.49, "RPBE": -4.02}], "agreement": {"margin": 0.05, "all methods but RPBE": {"on_each_member's_sign": {"agree": 6, "disagree": 0}, "on_each_pair's_order": {"agree": 14, "disagree": 0, "too_close_to_tell": 1}}, "all methods": {"on_each_member's_sign": {"agree": 6, "disagree": 0}, "on_each_pair's_order": {"agree": 14, "disagree": 1}}, "r²SCAN+rVV10 against rev-vdW-DF2": {"on_each_member's_sign": {"agree": 6, "disagree": 0}, "on_each_pair's_order": {"agree": 14, "disagree": 0, "too_close_to_tell": 1}, "mean_difference": -0.38, "mean_absolute_difference_as_percent_of_the_mean_size": 9.2, "mean_absolute_difference_in_changes_between_members_as_percent_of_their_mean_size": 8.8}, "optB88-vdW against rev-vdW-DF2": {"on_each_member's_sign": {"agree": 6, "disagree": 0}, "on_each_pair's_order": {"agree": 14, "disagree": 0, "too_close_to_tell": 1}, "mean_difference": 0.318, "mean_absolute_difference_as_percent_of_the_mean_size": 7.7, "mean_absolute_difference_in_changes_between_members_as_percent_of_their_mean_size": 9.3}, "RPBE against rev-vdW-DF2": {"on_each_member's_sign": {"agree": 6, "disagree": 0}, "on_each_pair's_order": {"agree": 14, "disagree": 0, "too_close_to_tell": 1}, "mean_difference": 0.812, "mean_absolute_difference_as_percent_of_the_mean_size": 19.6, "mean_absolute_difference_in_changes_between_members_as_percent_of_their_mean_size": 8.2}}}]}